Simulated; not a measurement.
{"material": "amorphous Si₁O₁.₄₅N₀.₃₆ on monolayer WS₂", "family": "amorphous insulators on monolayer channels", "design": {"channel": "WS2", "host": "Si", "guest": null, "share": 0.1, "nitrogen": 0.2}, "what": "band alignment of amorphous Si₁O₁.₄₅N₀.₃₆ and monolayer WS₂, as the mean of 16 stacks", "method": "A stack is periodic, with one perfect trigonal prismatic sheet of 12 formula units between the two faces of a film of the insulator. The film was melted and quenched alone by the learned potential PET-MAD, with every mass set to 25 u, and four hydrogens on each face, which extra anions balance (two H₂O in an oxide). Restraints kept it within 21 Å, the anions apart, and each hydrogen on an anion near its face. That potential, with D3's dispersion, laid the sheet on the film and set the stack's height. Then r²SCAN+rVV10 relaxed its atoms for up to about eight steps at Γ, and r²SCAN at one other k-point lined up the sheet and the film's middle by the potentials at their atoms. The insulator's edges are medians over 6 cells of the glass alone, which PET-MAD quenched and r²SCAN relaxed. They are from PBE0 with 1/ε∞ of exact exchange, in one snapshot of PET-MAD's zero-point and 300 K vibrations. The sheet is cut from the 2H crystal, as r²SCAN+rVV10 relaxes that. Its edges are the free sheet's in HSE06, each moved as spin–orbit coupling moves r²SCAN's. The code is our DFT code, but for the crystal, the spin–orbit shifts and the glass's ε∞, which are VASP's. The optical permittivity is from r²SCAN in VASP.", "check_against_measurements": {"summary": "This method failed its check, against 20 barriers for holes by photoemission on MoS₂ and WS₂ of one or more layers. A change of insulator was 1.31 eV off (root mean square), where 0.5 was allowed and predicting no change gives 1.28. The values were 1.0 eV off, and the worst, one each of TiO₂ and ZnO, 2.5 eV. Three changes of channel on silica were 0.95 eV off, against 0.57. Six conduction edges by internal photoemission were from 0.4 eV too low to 1.4 eV too high. These figures are from before hydrogen was tethered to the anions in the melt. The channel's gap, which the barrier for electrons subtracts, is unchecked, as are the density, the permittivity and the bonds.", "properties": {}}, "caveats": ["The barriers rest on the dipoles of the film's faces, which the potential and the assumed amount of hydrogen set, and the standard errors leave that out. The potential feels no long-range field, and nothing keeps a film unpolarised. So a stack's barriers are for the film's middle, between faces whose own can differ by 2 eV. An insulator that is grown on a sheet may meet it quite differently, and its screening of the sheet's gap isn't included.", "A stack has a gap if r²SCAN gives it over 0.3 eV at its one k-point. The others are averaged in, and the mean is unsound if they are the majority.", "By our own rule, a cell is partly crystallised if its cations' strongest Bragg peak is over half a perfect crystal's. Glassy ones have 0.15 to 0.4 of it, and some lie between.", "The hybrid's gaps of these glasses can miss those of real films by about 2 eV either way. Silica's is 9.9 eV against a measured 8.9 (Afanas'ev and Stesmans, 2000).", "The quick quench leaves defects in some films, such as molecules of water, or silicon with under four anions."], "against_photoemission": "This very pair wasn't compared. In the check's SiO₂ on monolayer WS₂, the barrier for holes is 0.97 eV above one group's measured value. In the check's SiO₂ on multilayer WS₂, the insulator's conduction edge over the channel's valence edge is 0.59 eV above one group's measured value, and the barrier for holes is 0.85 eV above one group's measured value. Nitrogen moves the valence edge, and this design may miss by another amount.", "percent_of_stacks_with_a_gap": 81.25, "channel_gap_ev": 2.09, "values": {"electron_barrier_ev": 2.505, "hole_barrier_ev": 2.801, "insulator_gap_ev": 7.396, "density_g_cm3": 2.407, "optical_permittivity": 2.474}, "standard_errors_of_sampling": {"electron_barrier_ev": 0.232, "hole_barrier_ev": 0.217, "insulator_gap_ev": 0.195, "density_g_cm3": 0.061, "optical_permittivity": 0.042}, "standard_deviation_between_stacks_ev": 0.775, "with_the_glass_edges_from": {"r2scan": {"electron_barrier_ev": 1.826, "hole_barrier_ev": 0.895}, "hse06": {"electron_barrier_ev": 2.101, "hole_barrier_ev": 1.634}, "dielectric_dependent_pbe0_at_rest": {"electron_barrier_ev": 2.962, "hole_barrier_ev": 2.963}}, "partly_crystallised_but_counted_with_the_rest": {"stacks": "0 of 16", "cells_of_the_glass": "0 of 6"}, "estimate_for_four_sheets": {"how": "No such stack was calculated. Four free sheets' edges are placed by the potentials at their outermost sheet's atoms, in the monolayer's line-up. They are from a 6×6 k-mesh, which can widen the gap by about 0.1 eV.", "electron_barrier_ev": 2.54, "hole_barrier_ev": 3.182, "channel_gap_ev": 1.674}, "definitions": "The barrier for holes is the channel's valence edge less the insulator's, and that for electrons is the insulator's conduction edge less the channel's. By our own rule, the glass's valence edge passes over one filled level for every 20 anions, which in oxides usually puts it 0.2 to 0.7 eV under the highest, and with nitrogen can put it further. Its conduction edge passes over up to as many empty levels that are spread over fewer than ten atoms.", "run_times": ["r²SCAN and HSE06 on the channel in our DFT code, 2 runs (3 to 12 atoms): 22 to 28 s each on 16 vCPUs (AMD EPYC, Intel Xeon).", "melt, quench and vibrations of the glass with PET-MAD, 6 runs (121 atoms): 1,526 to 1,768 s each on 4 vCPUs (Intel Xeon).", "r²SCAN relaxation of the glass in our DFT code, 6 runs (121 atoms): 119 to 493 s each on 16 vCPUs (AMD EPYC, Intel Xeon).", "levels of the glass in our DFT code, once with HSE06 and twice with dielectric-dependent PBE0, 6 runs (121 atoms): 172 to 542 s each on 16 vCPUs (AMD EPYC, Intel Xeon).", "melt and quench of the film with PET-MAD, 16 runs (144 atoms): 1,155 to 2,619 s each on 4 vCPUs (AMD EPYC, Intel Xeon).", "relaxation of the sheet on the film with PET-MAD and D3, 16 runs (180 atoms): 574 to 1,350 s each on 4 vCPUs (AMD EPYC).", "r²SCAN+rVV10 relaxation of the stack in our DFT code, 16 runs (180 atoms): 76 to 167 s each on 16 vCPUs (AMD EPYC)."]}